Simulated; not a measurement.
{"formula": "ZnSeO3", "space_group": "Pbca", "property": "relaxed structure and ground state", "method": {"name": "vdW-DF3-opt2", "program": "VASP 6.6.1", "in_general": "The crystal is relaxed with density functional theory in VASP, a plane-wave PAW code, using vdW-DF3-opt2, a nonlocal van der Waals functional, with spin. DFT starts from a learned potential's guess (PET-MAD or PET-OMat) where that lies near the starting structure, and from the starting structure too where the guess goes far. A few collinear magnetic orders are tried wherever a moment survives, and the relaxation keeps the starting symmetry unless such an order lowers it. All this is at 0 K, for perfectly ordered crystals, without zero-point energy, spin–orbit coupling or a Hubbard U. VASP gives the energies, forces and stresses, and our own optimiser moves the atoms and the cell, with the stress corrected for the finite cutoff."}, "structure": {"cell": {"a": 6.224, "b": 12.06, "c": 7.134}, "sites": [["Zn", "8c", 0.1374, 0.0951, 0.107], ["Se", "8c", 0.1109, 0.1447, 0.5499], ["O", "8c", 0.0177, 0.5909, 0.1511], ["O", "8c", 0.1531, 0.5676, 0.54], ["O", "8c", 0.2047, 0.232, 0.9601]], "relaxed_in": "vdW-DF3-opt2", "starting_structure": "a measured one from the Crystallography Open Database", "before_relaxation": {"space_group": "Pbca", "cell": {"a": 6.225, "b": 11.976, "c": 7.188}, "sites": [["Zn", "8c", 0.1352, 0.0957, 0.1074], ["Se", "8c", 0.1118, 0.1425, 0.5445], ["O", "8c", 0.0154, 0.5932, 0.1518], ["O", "8c", 0.1602, 0.5655, 0.5311], ["O", "8c", 0.202, 0.234, 0.9657]]}}, "values": {"volume_Å3_per_atom": 13.39, "density_g_per_cm3": 4.77, "formation_energy_eV_per_atom": -1.19, "band_gap_eV": 4.01, "least_direct_gap_eV": 4.03, "magnetic_order": "none"}, "measured": ["Measured at an unlisted temperature: a = 6.225 Å, b = 11.976 Å and c = 7.188 Å (Bensch and Günter, Zeitschrift für Kristallographie 174, 291, 1986; COD 9017370). The relaxed volume is 0.1% smaller. In the measured cell, the relaxed fractional coordinates put every atom within 0.09 Å of its measured place."], "notes_on_the_results": {"notes": ["Relaxed ZnSeO₃: space group Pbca, 40 atoms in the primitive cell, 13.39 Å³ per atom, 4.77 g/cm³", "Neighbours: Zn has 5 O at 1.98 to 2.17 Å. Se has 3 O (1 at 1.72, 1 at 1.74 and 1 at 1.77 Å) [SeO₃ trigonal pyramid]. O1 has 1 Se at 1.77 Å and 2 Zn at 1.98 and 2.17 Å. O2 has 1 Se at 1.74 Å and 2 Zn at 2.02 and 2.12 Å. O3 has 1 Se at 1.72 Å and 1 Zn at 2.00 Å (Se–O–Zn 117°). The shortest Zn–Zn distance is 3.24 Å.", "Formation energy: −1.190 eV per atom, from hcp Zn (space group P6_3/mmc), trigonal Se (space group P3_121) and O₂ molecules.", "Magnetism: no moments survive from a start with parallel spins.", "Band gap (vdW-DF3-opt2): 4.01 eV, indirect, from a point near k = (0.22, 0, 0.33) to a point near k = (0, 0, 0.24). At their nearest, the two edges' k-points lie 0.24 Å⁻¹ apart. The least direct gap is 4.03 eV, at a point near k = (0.25, 0, 0.33). Here k is in the reciprocal axes of the conventional cell."]}, "run_times": {"this_calculation": ["The learned potential PET-MAD, first guess at the structure, which DFT may not use (40 atoms): 11 s on 4 vCPUs (Intel Xeon).", "VASP, vdW-DF3-opt2 single point, 2 runs (40 atoms): 3.6 min (12 k-points, spin-polarised, light settings) and 3.9 min (48 k-points) on 32 vCPUs (Intel Xeon).", "The learned potential PET-OMat, finite-difference Hessian to precondition DFT's relaxation (40 atoms): 17 s on 4 vCPUs (AMD EPYC).", "VASP, vdW-DF3-opt2 relaxation (40 atoms, 12 k-points, 4 steps): 7.5 min on 32 vCPUs (AMD EPYC).", "VASP, vdW-DF3-opt2 single point with band energies (40 atoms, 18 k-points, bands at 112 k-points): 21 min on 32 vCPUs (AMD EPYC).", "Together these used 20 vCPU-hours."]}}